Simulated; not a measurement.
{"formula": "Ba2AgAl4Ge3", "space_group": "P-4m2", "property": "orbital make-up of the electronic states", "method": {"name": "r²SCAN, with Löwdin's projections of the states", "program": "our DFT code", "known_error": "In our tests on 61 crystals, our DFT code and VASP agreed within 0.05 eV on a centre and 1 point on a share nine times in ten, but another choice of orbitals often changes a share by 10 to 60% of itself, and typically moves a centre by 0.1 eV, or by 0.3 for an early metal's d and 0.7 for a metal's p."}, "notes": ["Our DFT code projects the states on free atoms' orbitals, made orthogonal by Löwdin's method, and our own script averages over energy, so counts and shares are approximate.", "A shell's centre is the mean energy of the middle 80% of its filled states, over all its element's atoms, and its marks are the means around their 10% and 90% points. Its count includes its share of the bonds, so a formally empty shell has one too.", "Energies are from the Fermi level, and states are counted down to −12 eV, or −17 for Ba 5p, Al 3p, Ge 4s and Ge 4p. A shell may have gaps between its marks, so its centre is a mean and needn't be a level. Weight in a distant band can pull a mark far out, and the centre too.", "Densities of states are of both spins, and are converged to about 5%, except beside narrow peaks and in dips. Those at the Fermi level are averaged over about 0.1 eV, so beside a steep edge they take in its tail.", "The rest of the states lies in shells that aren't named, such as most elements' outer s, or in no orbital, as between the atoms. Most metals' empty p shells aren't projected on, so their neighbours' counts and shares take in part of that weight.", "The empty d shell of Ba is projected on for the shares, and not for the counts.", "The d shell of Ba is wide enough to take in part of the neighbours' states, so its weight at the Fermi level can be too high.", "These states are calculated without spin–orbit coupling, which would split Ba 5p."], "structure": {"cell": {"a": 4.65, "c": 10.602}, "sites": [["Ba", "2g", 0, 0.5, 0.2464], ["Ag", "1a", 0, 0, 0], ["Al", "1c", 0.5, 0.5, 0.5], ["Al", "1d", 0, 0, 0.5], ["Al", "2g", 0, 0.5, 0.8785], ["Ge", "1b", 0.5, 0.5, 0], ["Ge", "2g", 0, 0.5, 0.6233]], "relaxed_in": "r²SCAN", "starting_structure": "a calculated one from the Alexandria database"}, "values": {"filled_shells": {"Ba 5p": {"electrons_per_atom": 5.9, "centre_eV": -13.99, "lower_mark_eV": -14.2, "upper_mark_eV": -12.8}, "Ag 4d": {"electrons_per_atom": 9.8, "centre_eV": -5.51, "lower_mark_eV": -6.3, "upper_mark_eV": -4.6}, "Al 3p": {"electrons_per_atom": 2.2, "centre_eV": -3.94, "lower_mark_eV": -10.4, "upper_mark_eV": -0.7}, "Ge 4s": {"electrons_per_atom": 1.4, "centre_eV": -9.04, "lower_mark_eV": -10.6, "upper_mark_eV": -3.8}, "Ge 4p": {"electrons_per_atom": 3.2, "centre_eV": -3.54, "lower_mark_eV": -6.6, "upper_mark_eV": -1.4}}, "states_at_the_fermi_level_per_eV_per_atom": 0.29, "mean_states_per_eV_per_atom_in_ranges_from_the_fermi_level": {"−1.5 to 0 eV": 0.29, "−0.3 to 0 eV": 0.27, "0 to 0.3 eV": 0.34, "0 to 1.5 eV": 0.46}, "shares_at_the_fermi_level_percent": {"Al 3p": 34, "Ba 5d": 23, "Ge 4p": 13, "Ge 4s": 6, "Ag 4d": 1, "the rest": 23}, "states_at_the_fermi_level_per_eV_per_atom_of_its_element": {"Ba 5d": 0.33, "Ag 4d": 0.038, "Al 3p": 0.25, "Ge 4s": 0.057, "Ge 4p": 0.12}}, "ground_state": {"method": "r²SCAN", "program": "our DFT code", "energy_above_hull_meV_per_atom": 108, "magnetic_order": "none"}, "notes_on_the_results": {"notes": ["Within 1.5 eV of the Fermi level the density of states, per eV and atom and averaged over about 0.1 eV, is highest (0.59) at +0.65 eV. Within 1.5 eV of the Fermi level it is lowest (0.17) at −1.45 eV."]}, "run_times": {"this_property": ["Our DFT code, r²SCAN single point with density of states, 2 runs (10 atoms, 256 k-points, 1,372-point k-mesh for the density of states): 24 to 36 s each on 16 vCPUs (AMD EPYC).", "Of these, the runs added for the analysis of the shells (methods run: r²SCAN) used 9.6 vCPU-minutes.", "Of these, the runs added for the analysis of the Fermi level (methods run: r²SCAN) used 6.4 vCPU-minutes.", "A calculation may also rest on runs that weren't added for it."]}}